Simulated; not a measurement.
{"formula": "Ba3SrYb2Re2O12", "space_group": "Cm", "property": "electric field gradients and quadrupole couplings", "method": {"name": "r²SCAN", "program": "dft", "known_error": "In our tests on 74 crystals, none a known magnet or with a U, 83 quadrupole couplings lay typically 10% from the measured ones, but small ones can be far off, and in four salts with nearly degenerate d orbitals Fe's Mössbauer splittings were mostly 1.6 to 3 times too large."}, "notes": ["Spin–orbit coupling is left out, which can move the gradients at and beside Yb and Re. In our tests it moved some heavy elements' by next to nothing, and Bi's in Bi₂Se₃ by over half.", "The gradients are those of the magnetic state, whose order, uneven filling of the orbitals or slight distortion can give a site a gradient or an asymmetry that the structure's symmetry forbids.", "The remaining notes are on the crystal's structure and ground state.", "r²SCAN binds trivalent Yb too weakly, by about 0.6 eV for each Yb atom beyond its usual error, and divalent YbCl₂ by 0.4, in our tests against measurement. It also puts Yb's filled 4f levels too high, which narrows the gap of a compound of divalent Yb or closes it.", "The magnetic orders were compared without spin–orbit coupling, which is strong on Re, and can change which is lowest.", "r²SCAN can give a metal moments that are too large, or that the real one lacks, and can choose the wrong order."], "caution": "Some of these results are doubtful; see the notes after them.", "values": {"sites": null}, "structure": {"cell": {"a": 10.173, "b": 5.876, "c": 10.17, "beta": 109.35}, "sites": [["Ba", "2a", 0, 0, 0], ["Ba", "2a", 0.2498, 0, 0.7468], ["Ba", "2a", 0.4998, 0, 0.4973], ["Sr", "2a", 0.7486, 0, 0.2493], ["Yb", "2a", 0.1246, 0, 0.3723], ["Yb", "2a", 0.6253, 0, 0.8747], ["Re", "2a", 0.3757, 0, 0.1244], ["Re", "2a", 0.8745, 0, 0.6222], ["O", "2a", 0.2727, 0, 0.2546], ["O", "2a", 0.4782, 0, 0.9937], ["O", "2a", 0.7681, 0, 0.7506], ["O", "2a", 0.9749, 0, 0.4877], ["O", "4b", 0.0021, 0.2678, 0.2339], ["O", "4b", 0.2518, 0.2382, 0.0182], ["O", "4b", 0.253, 0.2652, 0.5107], ["O", "4b", 0.4981, 0.2664, 0.7334]], "relaxed_in": "r²SCAN", "starting_structure": "a calculated one from the Alexandria database"}, "ground_state": {"method": "r²SCAN", "program": "dft", "energy_above_hull_meV_per_atom": 8, "magnetic_order": "ferrimagnetic", "kind_of_order_is_decided_in_this_method": false}, "notes_on_the_results": {"notes": ["The gradients are for atoms at rest. Vzz is the tensor's principal value of largest size, in 10²¹ V/m², and η its asymmetry. C_Q is the size of eQVzz/h, for ¹⁸⁷Re, which has spin 5/2 and Q = +1940 mb (Stone, IAEA, INDC(NDS)-0833, 2021). A site's number counts its element's sites in the structure's order. None is given as a value, since a gradient at Re didn't settle.", "The gradient at Re1 didn't settle, since its Vzz of about +1.51 changes by 2.24 on a coarser mesh of k-points.", "The gradient at Re2 didn't settle, since its Vzz of about −1.97 changes by 2.93 on a coarser mesh of k-points.", "Vzz at other sites: Ba1 +0.68, Ba2 +1.80, Ba3 −1.94, Sr −1.21, Yb1 +4.14, Yb2 −3.26, O1 +1.81, O2 +1.85, O3 +2.30, O4 +2.26, O5 +2.26, O6 +2.24, O7 +2.21, O8 +2.30. Vzz at Yb is unsure, since the f shell may be partly filled, and this calculation can't be relied on for which of its orbitals are filled.", "At another element's site that isn't called unsure, a coarser mesh of k-points may change the gradient by up to a quarter, or by 0.04 × 10²¹ V/m² where it is small.", "The remaining notes are on the crystal's structure and ground state.", "The crystal's relaxation began in space group R3m with 20 atoms in the primitive cell, and didn't keep that symmetry.", "The magnetic order is undecided, since the lowest states are too close to rank with confidence.", "With an open 4f shell on Yb, the crystal may really have a gap: in our tests r²SCAN left none in NaYbS₂, to which HSE06 gave 2.2 eV."]}, "run_times": {"this_property": ["r²SCAN single point with electric field gradients, with its SCF unconverged, 3 runs (20 atoms, spin-polarised, 800 eV cutoff): from 31 min (288 k-points) to 74 min (726 k-points) on 16 vCPUs (Intel Xeon), summing to 2.3 h.", "r²SCAN single point with electric field gradients, 2 runs (20 atoms, spin-polarised, 800 eV cutoff): 39 min (726 k-points) and 42 min (288 k-points) on 32 vCPUs (Intel Xeon).", "Together these used 81 vCPU-hours."]}}